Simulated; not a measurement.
{"formula": "AgMnBr3", "space_group": "C2/m", "property": "band gap", "method": {"name": "HSE06, without phonons or spin–orbit coupling", "program": "dft", "known_error": "We have no test on such magnets, and in our tests on 44 magnetic insulators of 3d metals HSE06 missed the measured gap by 0.7 eV on average."}, "notes": ["Whether the gap is direct is judged in the zone of the magnetic cell, which is twice as large as the crystal's primitive cell and folds its bands.", "Excitations within a partly filled d shell can absorb light far below this gap.", "The remaining notes are on the crystal's structure and ground state.", "r²SCAN+U+rVV10 can choose the wrong magnetic order, or give one to a crystal that really has none."], "caution": "The crystal's structure or ground state is in some doubt; see the notes after the results.", "structure": {"cell": {"a": 6.996, "b": 12.157, "c": 6.693, "beta": 111.26}, "sites": [["Ag", "4i", 0.0817, 0, 0.2386], ["Mn", "4g", 0, 0.3312, 0], ["Br", "4i", 0.2888, 0, 0.7456], ["Br", "8j", 0.2286, 0.3138, 0.7537]], "relaxed_in": "r²SCAN+U+rVV10 (U = 1.7 eV on Mn)", "starting_structure": "a calculated one from the Alexandria database"}, "values": {"band_gap_eV": 3.47, "gap_type": "indirect, but nearly direct", "least_direct_gap_eV": 3.48, "sizes_of_the_largest_moments_within_atomic_spheres_μB": {"Mn": 4.56}}, "ground_state": {"method": "r²SCAN+U+rVV10", "program": "dft", "energy_above_hull_meV_per_atom": 25, "band_gap_eV": 2.73, "magnetic_order": "antiferromagnetic"}, "notes_on_the_results": {"notes": ["The remaining notes are on the crystal's structure and ground state.", "The crystal's strongest bonds, judged by their lengths, formed layers before its relaxation, and now form a three-dimensional network."]}, "run_times": {"this_property": ["HSE06 single point with band energies (20 atoms, 18 k-points, bands at 4 k-points, spin-polarised): 47 s on 16 vCPUs (Intel Xeon)."]}}